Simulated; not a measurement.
{"formula": "BaNiSn3", "space_group": "I4mm", "property": "surface energy and work function", "of": {"face": "(1 0 0)", "termination": "BaNiSn3, with BaNiSn3 at 2.42 Å beneath it as cut"}, "method": {"name": "r²SCAN on a slab", "program": "dft", "known_error": "In our r²SCAN tests, work functions were 0.2 eV too low on average and up to 0.7 (37 faces of 16 crystals), and five elements' mean surface energies within 21% of measurement; compounds' are untested."}, "notes": ["The slab has no spin, so any moment that Ni would take up at the face is left out.", "The surface stress is rough: in our test on one face of a metal, it went from 0.8 to 1.9 N/m with the mesh and the thickness.", "The cut breaks 15.1 Ba–Sn (3.51 to 3.67 Å), 7.5 Ba–Ni (3.83 Å), 3.8 Ni–Sn (2.61 Å) and 3.8 Sn–Sn (3.10 Å) bonds per nm², for the two new faces together.", "The slab is bare and stoichiometric. A learned potential (PET-OMat) chose its cut and starting positions, from which r²SCAN relaxed it. A reconstruction may have been missed, and no other thickness was tried.", "The values leave out spin–orbit coupling."], "values": {"surface_energy_J_per_m2": 0.62, "work_function_eV": 3.61, "tensile_surface_stress_averaged_over_directions_N_per_m": 1.4, "outer_atoms_move_out_from_slab_middle_A": {"Ba": 0.11, "Ni": -0.33, "Sn": 0.04}}, "structure": {"cell": {"a": 4.833, "c": 10.971}, "sites": [["Ba", "2a", 0, 0, 0], ["Ni", "2a", 0, 0, 0.3417], ["Sn", "2a", 0, 0, 0.5739], ["Sn", "4b", 0, 0.5, 0.2512]], "relaxed_in": "r²SCAN", "starting_structure": "a calculated one from the Materials Project", "slab": {"atoms": 30, "thickness_A": 14.5, "surface_cell": {"a": 4.83, "b": 10.97, "gamma": 90.0}}}, "ground_state": {"method": "r²SCAN", "program": "dft", "energy_above_hull_meV_per_atom": 10, "magnetic_order": "none"}, "run_times": {"this_property": ["The learned potential PET-OMat, first guess at the structure, which DFT may not use (5 atoms): 9 s on 4 vCPUs (AMD EPYC).", "The learned potential PET-OMat, screening and relaxations of candidate slabs, 4 runs (at most 112 atoms): from 19 s (1 face) to 2.8 min (12 faces) on 16 vCPUs, summing to 4.4 min.", "r²SCAN relaxation in a fixed cell, 5 runs (cell with vacuum): from 16 s (15 atoms, 64 k-points, 5 steps) to 2.2 min (40 atoms, 24 k-points, 5 steps) on 16 vCPUs (AMD EPYC), summing to 5.4 min.", "r²SCAN single point, 8 runs: from 20 s (15 atoms, 144 k-points, cell with vacuum) to 2.3 min (40 atoms, 54 k-points, cell with vacuum) on 16 vCPUs (AMD EPYC), summing to 7.6 min.", "r²SCAN single point, 2 runs (5 atoms): 32 s (12×12×12 k-mesh) and 99 s (2,160 k-points) on 4 vCPUs (AMD EPYC).", "Together these used 4.8 vCPU-hours.", "These runs were for 5 cuts of its faces together."]}}